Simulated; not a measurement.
{"formula": "RbAgYCl6", "space_group": "C2", "property": "altermagnetism and spin splitting", "method": {"name": "r²SCAN+rVV10", "program": "dft", "known_error": "Its classing of a given order agreed with a second analysis for all 137 antiferromagnets in our tests, so it is as sure as the calculated order and structure."}, "notes": ["These values belong to the calculated collinear order, which may well not be the real one, and another order would have others.", "The remaining notes are on the crystal's structure and ground state.", "Without a U, the gap in r²SCAN+rVV10 of a compound with moments on an open d shell can be several times too narrow.", "r²SCAN+rVV10 can choose the wrong magnetic order, or give one to a crystal that really has none."], "caution": "The crystal's structure or ground state is in some doubt; see the notes after the results.", "values": {"is_altermagnet": false, "largest_spin_moment_within_a_sphere_μB": 0.4}, "structure": {"cell": {"a": 7.082, "b": 11.212, "c": 7.099, "beta": 94.46}, "sites": [["Rb", "2a", 0, 0, 0], ["Ag", "2b", 0, 0.3153, 0.5], ["Y", "2b", 0, 0.6617, 0.5], ["Cl", "4c", 0.124, 0.4749, 0.7139], ["Cl", "4c", 0.1815, 0.7952, 0.7456], ["Cl", "4c", 0.1865, 0.163, 0.6877]], "relaxed_in": "r²SCAN+rVV10", "starting_structure": "a calculated one from the Alexandria database"}, "ground_state": {"method": "r²SCAN+rVV10", "program": "dft", "energy_above_hull_meV_per_atom": 71, "magnetic_order": "antiferromagnetic", "kind_of_order_is_decided_in_this_method": false}, "notes_on_the_results": {"notes": ["In the calculated order, spins are parallel out to 7.08 Å, and opposed in all of the Ag–Ag pairs at 7.10 Å and in all at 9.51 Å. The real crystal's pattern can be another.", "It isn't an altermagnet, since a translation takes one spin's atoms to the other's, which makes the two spins' bands the same at every k-point. None of the orders that were searched is one.", "The remaining notes are on the crystal's structure and ground state.", "The magnetic order is undecided, since the lowest states are too close to rank with confidence.", "The gap depends on the order: in r²SCAN+rVV10 and on the same k-points, another state, with a net moment of 1.0 μB per formula unit, has a gap that is 0.06 eV narrower."]}}